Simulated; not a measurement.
{"formula": "Cs6H5Br", "space_group": "C2/m", "property": "electric field gradients and quadrupole couplings", "method": {"name": "r²SCAN+rVV10", "program": "dft", "known_error": "In our tests on 74 crystals, 83 quadrupole couplings of various elements lay typically 10% from the measured ones, and within 25% four times in five, though small ones can be far off."}, "notes": ["The gradients are for atoms at rest. Vzz is the tensor's principal value of largest size. A coupling is the size of eQVzz/h, for the isotope's tabulated quadrupole moment Q (Stone, IAEA, INDC(NDS)-0833, 2021). A site's number counts its element's sites in the structure's order.", "Our tests had no ²H.", "The remaining notes are on the crystal's structure and ground state.", "The gap in r²SCAN+rVV10 is typically 20 to 30% too narrow, by our tests."], "caution": "Some of these results are doubtful; see the notes after them.", "values": {"sites": {"Cs1": {"Vzz_1e21_V_per_m2": -4.15, "asymmetry": 0.84, "isotope": "133Cs", "quadrupole_coupling_size_MHz": 0.344, "highest_NQR_line_MHz": 0.068}, "Cs2": {"Vzz_1e21_V_per_m2": -4.29, "asymmetry": 0.27, "isotope": "133Cs", "quadrupole_coupling_size_MHz": 0.355, "highest_NQR_line_MHz": 0.076}, "H1": {"Vzz_1e21_V_per_m2": 0.059, "asymmetry": 0.45, "isotope": "2H", "quadrupole_coupling_size_MHz": 0.0041, "highest_NQR_line_MHz": 0.0035}, "H2": {"Vzz_1e21_V_per_m2": -0.038, "asymmetry": 0.06, "isotope": "2H", "quadrupole_coupling_size_MHz": 0.0026, "highest_NQR_line_MHz": 0.002}, "H3": {"Vzz_1e21_V_per_m2": 0.015, "asymmetry": 0.78, "isotope": "2H", "quadrupole_coupling_size_MHz": 0.001, "highest_NQR_line_MHz": 0.001}, "Br": {"Vzz_1e21_V_per_m2": -0.33, "asymmetry": 0.75, "Vzz_axis": "along c", "isotope": "79Br", "quadrupole_coupling_size_MHz": 2.49, "highest_NQR_line_MHz": 1.36}}}, "structure": {"cell": {"a": 7.977, "b": 13.787, "c": 7.945, "beta": 109.69}, "sites": [["Cs", "4i", 0.2328, 0, 0.7708], ["Cs", "8j", 0.2296, 0.1806, 0.2404], ["H", "2a", 0, 0, 0], ["H", "4g", 0, 0.3388, 0], ["H", "4h", 0, 0.1688, 0.5], ["Br", "2d", 0, 0.5, 0.5]], "relaxed_in": "r²SCAN+rVV10", "starting_structure": "a calculated one from the Alexandria database"}, "ground_state": {"method": "r²SCAN+rVV10", "program": "dft", "energy_above_hull_meV_per_atom": 30, "magnetic_order": "none"}, "notes_on_the_results": {"notes": ["By Löwdin's projections, Br's p orbital along the axis of Vzz holds 1.80 electrons, and the two across it 1.79 each on average. These counts move charge from anions to cations, so they compare only between sites with like neighbours, and to about 0.03 electron. In our tests an imbalance of under 0.2 electron followed the gradient poorly.", "Where the asymmetry is near 1, Vzz's sign and axis say little."]}, "run_times": {"this_property": ["r²SCAN+rVV10 single point with electric field gradients (12 atoms, 96 k-points): 9 s on 16 vCPUs (Intel Xeon).", "r²SCAN+rVV10 single point (12 atoms, 96 k-points): 9 s on 16 vCPUs (Intel Xeon).", "Together these used 4.8 vCPU-minutes."]}}